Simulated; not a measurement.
{"formula": "Na2Se", "space_group": "Fm-3m", "property": "relaxed structure and ground state", "method": {"name": "vdW-DF3-opt2", "program": "VASP 6.6.1", "in_general": "The crystal is relaxed with density functional theory in VASP, a plane-wave PAW code, using vdW-DF3-opt2, a nonlocal van der Waals functional, with spin. DFT starts from a learned potential's guess (PET-MAD or PET-OMat) where that lies near the starting structure, and from the starting structure too where the guess goes far. A few collinear magnetic orders are tried wherever a moment survives, and the relaxation keeps the starting symmetry unless such an order lowers it. All this is at 0 K, for perfectly ordered crystals, without zero-point energy, spin–orbit coupling or a Hubbard U. VASP gives the energies, forces and stresses, and our own optimiser moves the atoms and the cell, with the stress corrected for the finite cutoff."}, "values": {"volume_Å3_per_atom": 25.95, "density_g_per_cm3": 2.66, "formation_energy_eV_per_atom": -1.084, "band_gap_eV": 1.97, "least_direct_gap_eV": 1.97, "magnetic_order": "none"}, "structure": {"cell": {"a": 6.778}, "sites": [["Na", "8c", 0.25, 0.25, 0.25], ["Se", "4a", 0, 0, 0]], "relaxed_in": "vdW-DF3-opt2", "starting_structure": "a measured one from the Crystallography Open Database", "before_relaxation": {"space_group": "Fm-3m", "cell": {"a": 6.809}, "sites": [["Na", "8c", 0.25, 0.25, 0.25], ["Se", "4a", 0, 0, 0]]}}, "measured": ["Measured at an unlisted temperature: a = 6.809 Å (Zintl et al., Zeitschrift für Elektrochemie und angewandte physikalische Chemie 40, 588, 1934; COD 1011378). Cells that old were often given in kX units, and so may be 0.2% too short. The relaxed volume is 1.4% smaller."], "notes_on_the_results": {"notes": ["Relaxed Na₂Se: space group Fm-3m, 3 atoms in the primitive cell, 25.95 Å³ per atom, 2.66 g/cm³", "Neighbours: Na has 4 Se at 2.94 Å [NaSe₄ tetrahedron]. Se has 8 Na at 2.94 Å [SeNa₈ cube]. The shortest Na–Na distance is 3.39 Å.", "Formation energy: −1.084 eV per atom, from bcc Na (space group Im-3m) and trigonal Se (space group P3_121).", "Magnetism: no moments survive from a start with parallel spins.", "Band gap (vdW-DF3-opt2): 1.97 eV, direct, at Γ."]}, "run_times": {"this_calculation": ["VASP, vdW-DF3-opt2 single point, 2 runs (3 atoms): 10 s (4×4×4 k-mesh, spin-polarised, light settings) and 12 s (7×7×7 k-mesh) on 16 vCPUs (Intel Xeon).", "The learned potential PET-OMat, finite-difference Hessian to precondition DFT's relaxation (3 atoms): 7 s on 4 vCPUs (AMD EPYC).", "VASP, vdW-DF3-opt2 relaxation (3 atoms, 4×4×4 k-mesh, 3 steps): 24 s on 16 vCPUs (Intel Xeon).", "VASP, vdW-DF3-opt2 single point with band energies (3 atoms, 5×5×5 k-mesh, bands at 56 k-points): 16 s on 16 vCPUs (Intel Xeon).", "Together these used 17 vCPU-minutes."]}}